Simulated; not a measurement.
{"formula": "Ba5B4O10F2", "space_group": "C2/c", "property": "large polarons", "method": {"name": "r²SCAN, by Fröhlich's model and Feynman's solution of it, from the band masses, the Born charges and the vibrations at Γ", "program": "dft", "known_error": "In our tests on six simple semiconductors and halides, the electrons' coupling lay within 20% of the value that follows from measurements in five (listed by Devreese, arXiv:cond-mat/0004497) and was half of it in CuCl (whose measured phonon we took from memory), and holes, edges of d or f bands and compounds of Pb, Bi or Po weren't tested."}, "notes": ["Masses are in electron masses, at the polar phonons' energy from each band edge, and α is the Fröhlich coupling. The model leaves out short-range forces, which can trap a carrier whatever its α.", "Here k is in the reciprocal vectors of the cell that is given.", "The remaining notes are on the crystal's structure and ground state.", "The gap in r²SCAN is typically 20 to 30% too narrow, by our tests."], "structure": {"cell": {"a": 20.719, "b": 7.129, "c": 8.594, "beta": 95.05}, "sites": [["Ba", "4e", 0, 0.0537, 0.25], ["Ba", "8f", 0.0851, 0.3838, 0.607], ["Ba", "8f", 0.1998, 0.1127, 0.3065], ["B", "8f", 0.0943, 0.1828, 0.994], ["B", "8f", 0.1882, 0.3685, 0.9155], ["O", "8f", 0.0417, 0.2681, 0.9186], ["O", "8f", 0.0958, -0.0008, 0.54], ["O", "8f", 0.1503, 0.2983, 0.0346], ["O", "8f", 0.187, 0.2637, 0.7833], ["O", "8f", 0.2204, 0.469, 0.4414], ["F", "8f", 0.0805, 0.3235, 0.3033]], "relaxed_in": "r²SCAN", "starting_structure": "a measured one from the Crystallography Open Database"}, "values": {"electron_frohlich_coupling": 4.4, "electron_polaron_binding_meV": 191, "electron_polaron_mass_m_e": 2.7, "hole_frohlich_coupling": 12.2, "hole_polaron_binding_meV": null, "hole_polaron_mass_m_e": null, "mean_longitudinal_polar_phonon_meV": 40}, "ground_state": {"method": "r²SCAN", "program": "dft", "energy_above_hull_meV_per_atom": 0, "magnetic_order": "none"}, "notes_on_the_results": {"notes": ["ε∞ is 2.93 and ε₀ is 12.4, and 1/ε∞ − 1/ε₀, as a mean over directions, is 0.260. The longitudinal polar modes that screen most lie between 20 and 143 meV. One mean stands for them only roughly.", "Electrons, at Γ: the conductivity mass is 0.84, and α uses ⟨√m⟩² = 0.77. Summed over the polar modes, α is 4.40, and with a mean phonon of 41 meV the length √(ħ/2mω) is 11.0 Å. The polaron is bound by 191 meV, and its mass is 2.7.", "Holes, at the zone-boundary point k = (1, 0, 0): the conductivity mass is 5.9, and α uses ⟨√m⟩² = 5.8. Summed over the polar modes, α is 12.19, and with a mean phonon of 41 meV the length √(ħ/2mω) is 4.0 Å. The polaron is bound by 756 meV, and its mass is 2400. With the band's anisotropy, the coupling adds to the polaron's mass, to first order, as α = 15.14 would in a round band. By direction and band, the masses run from about 2.4 to 17 or more, so one mass stands for them only roughly. The polaron's binding and mass count as no value, since so strongly coupled a carrier may well trap itself and hop, which a large polaron's model doesn't describe. At Γ the valence bands are within 0.03 eV of this edge, which a parabola with that conductivity mass wouldn't be, so the holes' values are rough.", "Each band within 0.12 eV of an edge is calculated out to 0.4 Å⁻¹ from it, and interpolated smoothly between the calculated directions. The conductivity mass is from the carriers' mean squared speed in those bands, by Boltzmann's weights. Their kT is set to two fifths of the phonons' energy, so that a parabolic band's current would be carried at that energy.", "For the coupling and the range of masses, a band is taken as a parabola in each direction, which understates α and the polaron's mass where it flattens further out. Where it doesn't reach the phonons' energy, the parabola is fitted where it comes nearest to that, and is rough. In the coupling, a split-off band counts by its Boltzmann factor at 300 K, or is left out if it's over 0.04 eV away and flat in some direction. A polaron's mass is the conductivity mass times the factor that Feynman's whole solution gives for the ellipsoid that best fits its band."]}, "run_times": {"this_property": ["r²SCAN DFPT Γ-point phonons, permittivity and Born charges with their ground state (42 atoms, 16 k-points, further k-points of its own for the field's response): 87 s on 16 vCPUs (AMD EPYC).", "r²SCAN single point with band energies, 2 runs (42 atoms, 16 k-points, bands at 105 k-points): 33 to 60 s each on 16 vCPUs.", "Together these used 48 vCPU-minutes."]}}